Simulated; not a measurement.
{"formula": "ScMn2Si2", "space_group": "Pbcm", "property": "relaxed structure and formation energy", "method": {"name": "r²SCAN", "program": "dft", "known_error": "On magnetic metals in our tests, it missed measured formation enthalpies by 0.08 eV per atom and volumes by 2% on average. Its competing phases and elements may have used any of our builds. Put on one zero, their energies agreed within 0.13 meV per atom in nine of ten, but about one magnetic run in fifty ended in another state."}, "notes": ["A learned potential took the relaxation's first steps, and DFT finished it. No distortion of lower symmetry was looked for, except any that an order of spins or orbitals brings, so the crystal may be unstable against one.", "The hull is built from a list of measured and predicted phases of these elements, in the same method. Most of those were relaxed by a learned potential and then loosely by DFT, which in a few left the potential's cell as it was.", "In our tests the cohesive energies of 22 transition metals missed by 0.4 eV per atom on average, and a compound carries its elements' errors in proportion.", "The states at the Fermi level are averaged over about 0.1 eV.", "A label such as Mn1 counts that element's sites, in the structure's order.", "The formation energy is relative to hcp Sc (ferromagnetic in r²SCAN, unlike the real metal; the moments lower that metal by about 40 meV per Sc atom), antiferromagnetic δ-Mn (lower in r²SCAN than its usual form) and diamond Si.", "r²SCAN can give a metal moments that are too large, or that the real one lacks, and can choose the wrong order.", "r²SCAN's large moments on Mn made several metals' volumes over 5% too large in our tests."], "caution": "Some of these results are doubtful; see the notes after them.", "values": {"formation_energy_eV_per_atom": -0.531, "energy_above_hull_meV_per_atom": 50, "cohesive_energy_eV_per_atom": 4.49, "band_gap_eV": 0.0, "states_at_fermi_level_per_eV_per_atom": 0.48, "unenhanced_sommerfeld_coefficient_mJ_per_K2_per_mol_of_atoms": 1.12, "density_g_per_cm3": 4.88, "volume_Å3_per_atom": 14.35, "magnetic_order": "antiferromagnetic", "kind_of_order_is_decided_in_this_method": true, "net_moment_μB_per_formula_unit": 0.0, "dimensions_of_bonding": 3, "is_polar": false, "nearest_neighbours_Å": {"Mn–Si": 2.33, "Sc–Si": 2.74}, "neighbours": {"Sc": "6 Si at 2.74 to 2.87 Å, 8 Mn at 2.89 to 3.25 Å and 2 Sc at 3.31 Å", "Mn1": "5 Si (2 at 2.51, 1 at 2.55 and 2 at 2.57 Å), 4 Mn (2 at 2.57 and 2 at 3.04 Å) and 4 Sc (2 at 3.05 and 2 at 3.25 Å)", "Mn2": "5 Si (1 at 2.33, 2 at 2.36 and 2 at 2.48 Å), 4 Sc (2 at 2.89, 1 at 2.95 and 1 at 3.02 Å) and 4 Mn (2 at 3.04 and 2 at 3.10 Å)", "Si1": "5 Mn (2 at 2.36, 2 at 2.48 and 1 at 2.55 Å), 2 Si at 2.57 Å and 2 Sc at 2.80 Å", "Si2": "5 Mn (1 at 2.33, 2 at 2.51 and 2 at 2.57 Å) and 4 Sc (1 at 2.74, 1 at 2.78 and 2 at 2.87 Å)"}, "lowest_mixture_of_other_formulas": [{"formula": "Mn5Si3", "space_group": "P6_3/mcm", "share_of_atoms": 0.533, "formation_energy_eV_per_atom": -0.378, "structure_is_from": "the Materials Project"}, {"formula": "Sc2MnSi2", "space_group": "C2/m", "share_of_atoms": 0.333, "formation_energy_eV_per_atom": -0.754, "structure_is_by_analogy": true}, {"formula": "ScSi", "space_group": "Cmcm", "share_of_atoms": 0.133, "formation_energy_eV_per_atom": -0.87, "structure_is_from": "the Materials Project"}], "energy_above_that_mixture_meV_per_atom": 39}, "structure": {"cell": {"a": 7.613, "b": 7.332, "c": 5.14}, "sites": [["Sc", "4d", 0.2424, 0.1075, 0.25], ["Mn", "4c", 0.875, 0.25, 0], ["Mn", "4d", 0.3869, 0.4915, 0.25], ["Si", "4c", 0.5396, 0.25, 0], ["Si", "4d", 0.0834, 0.4489, 0.25]], "relaxed_in": "r²SCAN", "before_relaxation": {"source": "a guess, made by putting other elements into another crystal's structure, and relaxing or resizing it with learned potentials", "space_group": "Pbcm", "cell": {"a": 7.601, "b": 7.246, "c": 5.124}, "sites": [["Sc", "4d", 0.2439, 0.1083, 0.25], ["Mn", "4c", 0.8723, 0.25, 0], ["Mn", "4d", 0.385, 0.4907, 0.25], ["Si", "4c", 0.5433, 0.25, 0], ["Si", "4d", 0.0811, 0.4511, 0.25]]}}, "notes_on_the_results": {"notes": ["The crystal lies 50 meV per atom above another structure of this formula, one built by analogy with a form of LuMn₂Si₂, in space group I4/mmm. That structure has a formation energy of −0.580 eV per atom and 14.7 Å³ per atom, and is listed with 5 atoms in its primitive cell. On its own mesh of k-points, that structure's gap is zero in r²SCAN.", "The relaxed crystal is itself among the listed phases, one built by analogy.", "In its magnetic order, a distortion strains the crystal by up to 0.7% and shifts atoms by up to 0.06 Å, which is averaged out in the structure that is given."]}, "run_times": {"relaxation_and_ground_state": ["The learned potential PET-OMat, first guess at the structure, which DFT may not use (20 atoms): 10 s on 4 vCPUs (AMD EPYC).", "r²SCAN single point, 2 runs (20 atoms): 39 s (128 k-points, light settings) and 60 s (54 k-points, spin-polarised) on 4 vCPUs (Intel Xeon).", "r²SCAN single point, 71 runs (spin-polarised): from 9 s (20 atoms, 120 k-points, light settings) to 3.5 min (40 atoms, 192 k-points) on 16 vCPUs, summing to 49 min.", "r²SCAN relaxation, 10 runs (spin-polarised): from 22 s (20 atoms, 144 k-points, 6 steps) to 2.0 min (40 atoms, 72 k-points, 9 steps) on 16 vCPUs, summing to 10 min.", "r²SCAN single point (20 atoms, 128 k-points, spin-polarised, light settings): 9.4 min on 16 vCPUs (Intel Xeon).", "r²SCAN single point with band energies (40 atoms, 168 k-points, bands at 224 k-points, spin-polarised): 3.2 min on 16 vCPUs (AMD EPYC).", "Together these used 19 vCPU-hours."]}}